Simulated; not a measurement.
{"formula": "Rb2TlBi", "space_group": "P2_1/m", "property": "orbital make-up of the electronic states", "method": {"name": "r²SCAN+rVV10, with Löwdin's projections of the states", "program": "our DFT code", "known_error": "In our tests on 61 crystals, our DFT code and VASP agreed within 0.05 eV on a centre and 1 point on a share nine times in ten, but another choice of orbitals often changes a share by 10 to 60% of itself, and typically moves a centre by 0.1 eV, or by 0.3 for an early metal's d and 0.7 for a metal's p."}, "notes": ["Our DFT code projects the states on free atoms' orbitals, made orthogonal by Löwdin's method, and our own script averages over energy, so counts and shares are approximate.", "A shell's centre is the mean energy of the middle 80% of its filled states, over all its element's atoms, and its marks are the means around their 10% and 90% points. Its count includes its share of the bonds, so a formally empty shell has one too.", "Energies are from the valence-band top, and states are counted down to −17 eV. A shell may have gaps between its marks, so its centre is a mean and needn't be a level. Weight in a distant band can pull a mark far out, and the centre too.", "The shares of the highest filled and the lowest empty state are means over any states that are degenerate with them. Those within 0.3 eV can differ, since a flatter band nearby can outweigh that state.", "The rest of the states lies in shells that aren't named, such as most elements' outer s, or in no orbital, as between the atoms. Most metals' empty p shells aren't projected on, so their neighbours' counts and shares take in part of that weight.", "These states are calculated without spin–orbit coupling, which would split Bi 6p, Rb 4p and Tl 6p, and could mix or swap the make-up of the band edges.", "The remaining notes are on the crystal's structure and ground state.", "The ground state's two gaps alone don't show whether spin–orbit coupling has inverted the bands.", "Without spin–orbit coupling, the gap in r²SCAN+rVV10 of a compound of Pb, Bi or Po can be far wider than the real one, as it is in PbTe and Bi₂Te₃.", "With spin–orbit coupling a gap in r²SCAN+rVV10 is usually too narrow, unless the bands are inverted, so it needn't be nearer the real one than the gap without."], "structure": {"cell": {"a": 7.432, "b": 4.839, "c": 10.586, "beta": 109.92}, "sites": [["Rb", "2e", 0.2158, 0.25, 0.428], ["Rb", "2e", 0.7266, 0.25, 0.9256], ["Tl", "2e", 0.6442, 0.25, 0.2837], ["Bi", "2e", 0.1494, 0.25, 0.7839]], "relaxed_in": "r²SCAN+rVV10", "starting_structure": "a guess, made by putting other elements into another crystal's structure, and relaxing or resizing it with learned potentials"}, "values": {"filled_shells": {"Rb 4p": {"electrons_per_atom": 6.0, "centre_eV": -12.23, "lower_mark_eV": -12.4, "upper_mark_eV": -12.0}, "Tl 6s": {"electrons_per_atom": 1.7, "centre_eV": -5.93, "lower_mark_eV": -7.4, "upper_mark_eV": -4.0}, "Tl 6p": {"electrons_per_atom": 1.8, "centre_eV": null, "lower_mark_eV": null, "upper_mark_eV": -0.3}, "Bi 6s": {"electrons_per_atom": 1.7, "centre_eV": -9.79, "lower_mark_eV": -10.9, "upper_mark_eV": -7.8}, "Bi 6p": {"electrons_per_atom": 4.0, "centre_eV": -0.95, "lower_mark_eV": -3.4, "upper_mark_eV": -0.3}}, "shares_within_0.3_eV_of_the_valence_band_top_percent": {"Bi 6p": 56, "Tl 6p": 28, "Tl 6s": 4, "the rest": 11}, "shares_within_0.3_eV_of_the_conduction_band_bottom_percent": {"Tl 6p": 56, "Bi 6p": 10, "Tl 6s": 4, "Bi 6s": 3, "the rest": 27}, "shares_of_the_highest_filled_state_percent": {"Bi 6p": 66, "Tl 6p": 19, "Tl 6s": 8, "the rest": 7}, "shares_of_the_lowest_empty_state_percent": {"Tl 6p": 42, "Tl 6s": 11, "Bi 6s": 9, "Bi 6p": 4, "the rest": 35}}, "ground_state": {"method": "r²SCAN+rVV10", "program": "our DFT code", "energy_above_hull_meV_per_atom": 0, "magnetic_order": "none"}, "notes_on_the_results": {"notes": ["Part of Tl 6p lies far down, among the s bands, which pull its lower mark down to −8.1 eV, and can pull its centre too, which comes out at −1.47 eV, so neither is given as a value.", "The highest energy at which Rb 4p holds most of the states is −12.05 eV, and the next band begins 0.10 eV above that."]}, "run_times": {"this_property": ["Our DFT code, r²SCAN+rVV10 single point with density of states (8 atoms, 90 k-points, 576-point k-mesh for the density of states): 80 s on 16 vCPUs (Intel Xeon)."]}}